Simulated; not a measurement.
{"series": "Scattering at one chosen face of each conductor, with about 8 F atoms on each nm², laid at random and annealed", "what_changes": "the conductor, and with it the face", "about": "These values are gathered from the members' own records, and the series may have further members that aren't given here. A pair of members is compared in the methods that have both. The methods disagree on it if two put it in opposite orders, each by more than any stated margin, and it's otherwise too close to tell if one is within that margin. Signs are counted likewise. A percentage is null where the mean size is within the margin. Agreement between methods doesn't show that they're right.", "quantities": [{"quantity": "drift_lost", "methods_and_checks": ["Plane-wave PAW DFT in the DFT code gave the probabilities with which the face reflects each Bloch state at the Fermi level of a half-infinite crystal into each other one. Boltzmann's equation then gave what that costs a current along the face, with the crystal's own band velocities and one mean free path for all states. Nothing is fitted. Structures were relaxed in r²SCAN (with rVV10 under a sheet), in cells about 1 nm wide, but for steps and ordered layers. A learned potential first relaxed any defects and roughness, and annealed or melted any cover that was laid at random, which may have ordered. All methods share those structures. Faces and their endings were chosen by their geometry, and not by their energies. drift_lost is 0 for a face that keeps every electron's velocity along it, and 1 for a diffuse one, and it passes 1 where electrons are turned back. One minus it is the specularity that gives a thick film the same resistivity under Fuchs' boundary condition on this crystal's own Fermi surface. That isn't the one that the free-electron formula would fit, nor the share that keeps its wavevector. The added resistivity times the thickness is for one such face on a film that is much thicker than the mean free path, and doesn't depend on that path. Both are means over the current's directions in the face, unless one is named. A point defect's cross-section is the rise in drift_lost over the flat bare face's, times the area for each defect. The atoms are frozen. Left out are roughness on scales beyond the cell, any conduction by surface states or by a covering layer itself, collisions while an electron lingers at the face, and a thin film's own quantised bands. This method missed its lab check. The main method differed from 14 measured rises in resistivity of thin single-crystal films, of 6 elemental metals, by a factor of 1.8 on average (all too low), with a guessed roughness or cover and the other face diffuse. In the one magnet it was over fourfold too low. It differed from 12 measured effects of covering or roughening a face by a factor of 2.0 on average, and on differences between one metal's covers did hardly better than predicting none. Nearly all of those measurements are from one laboratory. No compound has a firm check. Earlier calculations of scattering at faces missed too. For adsorbates in eight small cells, a cutoff of 570 eV, a thicker slab and a denser self-consistent mesh each moved drift_lost by at most 1.5%, four times the summed k-points by at most 3% (but one bare face's by 7%), and a deeper and finer relaxation by at most 6%. Cells 1.5 times as wide moved it by at most 3% for four rough faces and by +13% for an oxidised one, and raised four lone adsorbates' cross-sections by 0 to 23%. A smearing of 0.2 eV can itself change a face's reflections. Quantum wave packets, in tight-binding models fitted to DFT, were run on wide unrelaxed films 4 to 10 nm thick, with a lifetime of 15 fs. Their rise over the bulk's resistivity was the following multiple of this model's for the same finite film: 1.07 to 1.4 for rough Cu(111) and Cu(100), 1.4 to 1.6 for rough Rh(111), 1.6 to 2.4 for rough Mo(100), 0.8 to 0.9 for flat Cu(111), 1.2 to 1.3 for flat Rh(111), and 1.6 to 1.9 for flat Mo(100). On flat Cu(100) they gave a rise of 2 to 4%, where this model gives under 0.5%."], "members": [{"member": "Cu(111)", "r²SCAN": 0.572, "PBEsol": 0.567, "LAK": 0.575}, {"member": "Al(111)", "r²SCAN": 0.853, "PBEsol": 0.832, "LAK": 0.867}, {"member": "Co(0001)"}, {"member": "CoAl(110)"}, {"member": "CoSi2(111), ending in Si that lies 0.77 Å above the next layer, of Co", "note": "Its two samples' drift_lost differs by 0.38.", "r²SCAN": 0.629, "PBEsol": 0.648, "LAK": 0.613}, {"member": "CuAl2(110), ending in Al that lies 1.35 Å above the next layer, of Al (cut 1)", "note": "Its two samples' drift_lost differs by 0.06.", "r²SCAN": 0.71, "PBEsol": 0.701, "LAK": 0.707}, {"member": "Ir(111)", "r²SCAN": 0.818, "PBEsol": 0.825, "LAK": 0.818, "PBEsol+SOC": 0.804}, {"member": "IrAl(110)", "note": "Its own record has a doubt."}, {"member": "Mo(110)", "r²SCAN": 0.564, "PBEsol": 0.583, "LAK": 0.559}, {"member": "NiAl(110)", "r²SCAN": 0.756, "PBEsol": 0.728, "LAK": 0.768}, {"member": "NiSi(010)", "r²SCAN": 0.783, "PBEsol": 0.778, "LAK": 0.78}, {"member": "NiSi2(111), ending in Si that lies 0.78 Å above the next layer, of Ni", "r²SCAN": 0.684, "PBEsol": 0.679, "LAK": 0.698}, {"member": "Rh(111)", "r²SCAN": 0.915, "PBEsol": 0.922, "LAK": 0.933}, {"member": "RhAl(110)", "note": "Its own record has a doubt."}, {"member": "Ru(0001)", "r²SCAN": 0.492, "PBEsol": 0.495, "LAK": 0.495}, {"member": "RuAl(110)", "note": "Its two samples' drift_lost differs by 0.09.", "r²SCAN": 0.747, "PBEsol": 0.758, "LAK": 0.751}, {"member": "TiSi2(001)", "note": "In this cell the flat bare face is reconstructed, with its outermost atoms 0.16 Å rms off the crystal's period. It may differ in another cell or when warm. Its two samples' drift_lost differs by 0.31.", "r²SCAN": 0.574, "PBEsol": 0.581, "LAK": 0.574}, {"member": "W(110)", "r²SCAN": 0.496, "PBEsol": 0.532, "LAK": 0.456, "PBEsol+SOC": 0.53}]}, {"quantity": "one face's added resistivity times the film's thickness, in µΩ cm nm", "methods_and_checks": ["Plane-wave PAW DFT in the DFT code gave the probabilities with which the face reflects each Bloch state at the Fermi level of a half-infinite crystal into each other one. Boltzmann's equation then gave what that costs a current along the face, with the crystal's own band velocities and one mean free path for all states. Nothing is fitted. Structures were relaxed in r²SCAN (with rVV10 under a sheet), in cells about 1 nm wide, but for steps and ordered layers. A learned potential first relaxed any defects and roughness, and annealed or melted any cover that was laid at random, which may have ordered. All methods share those structures. Faces and their endings were chosen by their geometry, and not by their energies. drift_lost is 0 for a face that keeps every electron's velocity along it, and 1 for a diffuse one, and it passes 1 where electrons are turned back. One minus it is the specularity that gives a thick film the same resistivity under Fuchs' boundary condition on this crystal's own Fermi surface. That isn't the one that the free-electron formula would fit, nor the share that keeps its wavevector. The added resistivity times the thickness is for one such face on a film that is much thicker than the mean free path, and doesn't depend on that path. Both are means over the current's directions in the face, unless one is named. A point defect's cross-section is the rise in drift_lost over the flat bare face's, times the area for each defect. The atoms are frozen. Left out are roughness on scales beyond the cell, any conduction by surface states or by a covering layer itself, collisions while an electron lingers at the face, and a thin film's own quantised bands. This method missed its lab check. The main method differed from 14 measured rises in resistivity of thin single-crystal films, of 6 elemental metals, by a factor of 1.8 on average (all too low), with a guessed roughness or cover and the other face diffuse. In the one magnet it was over fourfold too low. It differed from 12 measured effects of covering or roughening a face by a factor of 2.0 on average, and on differences between one metal's covers did hardly better than predicting none. Nearly all of those measurements are from one laboratory. No compound has a firm check. Earlier calculations of scattering at faces missed too. For adsorbates in eight small cells, a cutoff of 570 eV, a thicker slab and a denser self-consistent mesh each moved drift_lost by at most 1.5%, four times the summed k-points by at most 3% (but one bare face's by 7%), and a deeper and finer relaxation by at most 6%. Cells 1.5 times as wide moved it by at most 3% for four rough faces and by +13% for an oxidised one, and raised four lone adsorbates' cross-sections by 0 to 23%. A smearing of 0.2 eV can itself change a face's reflections. Quantum wave packets, in tight-binding models fitted to DFT, were run on wide unrelaxed films 4 to 10 nm thick, with a lifetime of 15 fs. Their rise over the bulk's resistivity was the following multiple of this model's for the same finite film: 1.07 to 1.4 for rough Cu(111) and Cu(100), 1.4 to 1.6 for rough Rh(111), 1.6 to 2.4 for rough Mo(100), 0.8 to 0.9 for flat Cu(111), 1.2 to 1.3 for flat Rh(111), and 1.6 to 1.9 for flat Mo(100). On flat Cu(100) they gave a rise of 2 to 4%, where this model gives under 0.5%."], "members": [{"member": "Cu(111)", "r²SCAN": 6.67, "PBEsol": 6.55, "LAK": 6.75}, {"member": "Al(111)", "r²SCAN": 8.08, "PBEsol": 7.43, "LAK": 8.38}, {"member": "Co(0001)"}, {"member": "CoAl(110)"}, {"member": "CoSi2(111), ending in Si that lies 0.77 Å above the next layer, of Co", "note": "Its two samples' drift_lost differs by 0.38.", "r²SCAN": 11.88, "PBEsol": 12.04, "LAK": 11.68}, {"member": "CuAl2(110), ending in Al that lies 1.35 Å above the next layer, of Al (cut 1)", "note": "Its two samples' drift_lost differs by 0.06.", "r²SCAN": 9.29, "PBEsol": 8.75, "LAK": 9.5}, {"member": "Ir(111)", "r²SCAN": 4.8, "PBEsol": 4.85, "LAK": 4.84, "PBEsol+SOC": 5.01}, {"member": "IrAl(110)", "note": "Its own record has a doubt."}, {"member": "Mo(110)", "r²SCAN": 5.94, "PBEsol": 5.98, "LAK": 6.08}, {"member": "NiAl(110)", "r²SCAN": 10.47, "PBEsol": 10.03, "LAK": 10.69}, {"member": "NiSi(010)", "r²SCAN": 16.99, "PBEsol": 16.91, "LAK": 16.96}, {"member": "NiSi2(111), ending in Si that lies 0.78 Å above the next layer, of Ni", "r²SCAN": 20.73, "PBEsol": 19.22, "LAK": 21.87}, {"member": "Rh(111)", "r²SCAN": 4.74, "PBEsol": 4.82, "LAK": 4.83}, {"member": "RhAl(110)", "note": "Its own record has a doubt."}, {"member": "Ru(0001)", "r²SCAN": 3.52, "PBEsol": 3.56, "LAK": 3.55}, {"member": "RuAl(110)", "note": "Its two samples' drift_lost differs by 0.09.", "r²SCAN": 8.15, "PBEsol": 8.24, "LAK": 8.22}, {"member": "TiSi2(001)", "note": "In this cell the flat bare face is reconstructed, with its outermost atoms 0.16 Å rms off the crystal's period. It may differ in another cell or when warm. Its two samples' drift_lost differs by 0.31.", "r²SCAN": 9.43, "PBEsol": 9.58, "LAK": 9.4}, {"member": "W(110)", "r²SCAN": 7.22, "PBEsol": 7.14, "LAK": 7.44, "PBEsol+SOC": 8.36}]}]}